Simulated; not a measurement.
{"formula": "CsPbInCl6", "space_group": "P312", "property": "spin–orbit splittings at the band edges", "method": {"name": "r²SCAN with spin–orbit coupling", "program": "dft", "known_error": "In our tests on 11 semiconductors with no atom heavier than tellurium, r²SCAN's split-off energies were typically 5% under the measured ones (in Carrier and Wei, arXiv:cond-mat/0403409), while its gaps are usually too narrow, and its spin splittings have had only one test against measurement (Sakano et al., arXiv:1205.3005)."}, "notes": ["The bands, and so the gap, were made self-consistent with spin–orbit coupling, with no atom moved.", "Coordinates of k are in the reciprocal axes of the conventional cell.", "The remaining notes are on the crystal's structure and ground state.", "Without spin–orbit coupling, the gap in r²SCAN+rVV10 of a halide of Tl or Pb is typically about 10% too narrow."], "structure": {"cell": {"a": 7.138, "c": 7.312}, "sites": [["Cs", "1a", 0, 0, 0], ["Pb", "1d", "1/3", "2/3", 0.5], ["In", "1f", "2/3", "1/3", 0.5], ["Cl", "6l", 0.3898, 0.0374, 0.7042]], "relaxed_in": "r²SCAN+rVV10", "starting_structure": "a calculated one from the Alexandria database"}, "values": {"r²SCAN_gap_without_the_coupling_eV": 3.89, "r²SCAN_gap_with_the_coupling_eV": 3.86, "valence_top_at": "near k = (0.33, 0.33, 0.33)", "conduction_bottom_at": "Γ", "valence_spin_splitting_meV": 19, "conduction_spin_splitting_meV": 0, "conduction_spin_splitting_coefficient_α_eV_Å": "under 0.05"}, "ground_state": {"method": "r²SCAN+rVV10", "program": "dft", "energy_above_hull_meV_per_atom": 67, "magnetic_order": "none"}, "notes_on_the_results": {"notes": ["Without the coupling, neither edge is a threefold level that lies clear of the other bands, so no split-off energy is given.", "Spins at the valence edge: the band's two branches lie 19 meV apart, with their spins along [0 0 1]. The edge is a valley away from the k-points at which time reversal makes them meet, so it has no linear coefficient. Of such points the band comes nearest to the edge at L, 33 meV lower, near which its branches part by 2αk, with α of 0.05 eV Å roughly along [0 1 0], under 0.05 along [2 1 0], and next to nothing at right angles to both.", "Spins at the conduction edge: the band's two branches lie within 1 meV of each other. Near Γ they have no splitting that is linear in k, or one with a coefficient under 0.05 eV Å. The fit gives about 0.013, which is too small to be resolved here."]}, "run_times": {"this_property": ["r²SCAN single point, 2 runs (9 atoms): 9 s (150 k-points) and 16 s (4×4×4 k-mesh) on 4 vCPUs.", "r²SCAN single point with band energies, 3 runs (9 atoms, 4×4×4 k-mesh): from 10 s (bands at 15 k-points) to 31 s (bands at 34 k-points) on 4 vCPUs (Intel Xeon), summing to 57 s.", "r²SCAN+SOC single point with band energies (9 atoms, 4×4×4 k-mesh, with a search for the band edges over many further k-points): 38 s on 16 vCPUs (Intel Xeon).", "Together these used 16 vCPU-minutes."]}}